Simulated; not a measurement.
{"title": "Ge₂H₆(g) → GeH₃* + GeH₃*, at the two atoms of the upper terrace's last dimer (bare Si and bare Si) on otherwise H-covered Si(001)-2×1 with rebonded SB steps", "sort": "dissociative adsorption", "process": "epitaxy on Si from the vapour, or its doping, pretreatment or contamination", "equation": "Ge₂H₆(g) → GeH₃* + GeH₃*", "surface": "H-covered Si(001)-2×1 with rebonded SB steps: a strip of the top layer, three dimers long, that repeats every eight surface spacings. The steps cross its dimer rows, and the lower terrace's first atoms are bonded to their edges. Each dangling bond bears H, except at the reacting site. The site is the two atoms of the upper terrace's last dimer (Si and Si), which are bare. What it costs to uncover a site isn't counted. In the equation, * marks a group on the surface.", "molecules": ["digermane"], "series": [{"series": "dissociative adsorption, as the site changes (reaction: Ge₂H₆(g) → GeH₃* + GeH₃*; crystal: Si; face: (001)-2×1 with rebonded SB steps; cover of the other sites: H)", "what_changes": "the site", "here": "at the two atoms of the upper terrace's last dimer (bare Si and bare Si)"}, {"series": "dissociative adsorption, as the reaction changes (crystal: Si; face: (001)-2×1 with rebonded SB steps; cover of the other sites: H; at the two atoms of the upper terrace's last dimer (bare Si and bare Si))", "what_changes": "the reaction", "here": "Ge₂H₆(g) → GeH₃* + GeH₃*"}], "method": {"slab": "The slab has 7 atomic layers, and was built at the bulk's r²SCAN+rVV10 lattice constants. Its lowest two layers are held, as is the underside's ending of H. The top's reconstruction and cover were chosen, and weren't tested against others. For this record DFT relaxed all but the 128 held atoms of the slab's 294 (Si₂₀₄H₉₀), in a periodic cell of 15.37 by 30.75 Å at 90° (4.73 nm²) that is 27.5 Å high.", "dft": "Plane-wave PAW DFT in our DFT code, with a cutoff of 510 eV (around which the plane waves fade out), the single k-point (0.25, 0.25), Gaussian smearing of 0.02 eV and a dipole correction. Each gas is one molecule in a box, at the same cutoff. Structures were converged on r²SCAN+rVV10's own forces, to 0.03 eV/Å unless a doubt says otherwise, by our optimiser, in which a learned potential only chooses the next point. Each energy is then a single point with a search for lower electronic states, magnetic ones included. The values in HSE06-D3(BJ), rev-vdW-DF2 and RPBE are such single points on r²SCAN+rVV10's structures, and not those methods' own minima or saddles. RPBE has no dispersion term, so can put a state that dispersion binds, as it does a large adsorbed molecule, far too high.", "search": "Paths were searched with the potential PET-MAD (PET-MAD-S 1.6, learned from r²SCAN without spin), with D3(BJ) added. From 2 choices of reacting atoms it relaxed 116 poses with the bonds half made, tried to climb from 12 of them to saddles, and drove the bonds from 10 other starts, and found 15 paths, repeats included. 4 of the lowest paths were then tried in DFT. The record gives one that runs downhill from the gas if there is one, and otherwise the lowest, preferring those without side reactions. Each saddle has a negative curvature in DFT, and was followed down on both sides. A lower path, or another reaction altogether, may exist. Any barrier between the gas and the path's start wasn't searched for in DFT.", "clusters": "A value “on a cluster” is the slab's in HSE06-D3(BJ), plus the named method's less HSE06-D3(BJ)'s on H18Ge2Si9, which is cut from each structure around the reacting atoms, with H on its 12 cut bonds. A gas is its own cluster. Those runs are our DFT code's, all-electron and scalar-relativistic, with the functionals in x2c-TZVPPall with added diffuse functions, and with no counterpoise correction. Whatever the cluster leaves out, such as most of a molecule's binding by dispersion, stays the hybrid's. As a test of the cut, the change from r²SCAN+rVV10 to HSE06-D3(BJ) in the barrier differs by 0.01 eV between cluster and slab, or 1% of that value.", "zero_point_terms": "They are harmonic, from the vibrations of 14 atoms at and around the reacting bonds, with all the others held. Each is for r²SCAN+rVV10's own states, and needn't suit a method whose value is between others."}, "known_errors": ["This sort of step missed our check against measurements. Against 3 measured activation energies of hydrides' and HCl's sticking on Si(001) and Ge(001), with zero-point terms added and the lowest of our mechanisms for each, r²SCAN+rVV10 was off by 0.33 eV on average (98% of their mean size), and too low in each. On the same structures the error was 0.26 eV (77%) in HSE06-D3(BJ), 0.21 eV (62%) in rev-vdW-DF2, 0.19 eV (57%) in RPBE. An apparent activation energy of sticking is only a rough measure of the saddle's energy from the gas.", "In 94 random steps of this kind, a second search with two to four times the tries found a path more than 0.1 eV lower, or one with no barrier, in 6, where barriers averaged 1.0 eV. Six slower ones hadn't ended, and neither search can find a mechanism that wasn't among its routes.", "On our structures, mostly of non-metals, VASP's single points repeated 133 of r²SCAN+rVV10's barriers to 0.008 eV on average (1% of their mean size), and 159 reaction energies to 0.012 eV (1%). A finer k-mesh moved such values by under 0.01 eV on average (under 1%), and by 0.17 eV at most.", "Energies are electronic ones, extrapolated to no smearing, with no zero-point, thermal or entropy terms and no spin–orbit coupling. They hold for this slab and coverage, and the slab's size wasn't varied for this case."], "doubts": ["Some of these results are doubtful; see the notes after them."], "reacting_bonds": {"site_and_mechanism": "GeH₃ goes to a surface Si atom and GeH₃ to the other", "bonds_to_form": ["Ge295–Si4", "Ge296–Si3"], "bonds_to_break": ["Ge295–Ge296"]}, "outcome": "One saddle was found on the path.", "values": [{"quantity": "barrier", "definition": "The energy of the saddle less that of the path's start.", "eV": {"r²SCAN+rVV10": 0.51, "HSE06-D3(BJ)": 0.56, "rev-vdW-DF2": 0.47, "RPBE": 0.49, "ωB97M-V on a cluster": 0.76}, "agreement": "The slab's 3 methods with dispersion span 0.09 eV, or 18% of r²SCAN+rVV10's value.", "zero_point_term_to_add_eV": {"r²SCAN+rVV10": -0.06}}, {"quantity": "saddle's energy from the gas", "definition": "The energy of the saddle less that of the reactants apart. It's negative where the saddle lies below the gas's level.", "eV": {"r²SCAN+rVV10": 0.14, "HSE06-D3(BJ)": 0.03, "rev-vdW-DF2": 0.07, "RPBE": 0.59, "ωB97M-V on a cluster": 0.27}, "agreement": "The slab's 3 methods with dispersion agree on the sign, and span 0.11 eV, or 79% of r²SCAN+rVV10's value. RPBE, without dispersion, has the same sign as r²SCAN+rVV10.", "zero_point_term_to_add_eV": {"r²SCAN+rVV10": -0.05}}, {"quantity": "reverse barrier, with further reactions", "definition": "The energy of the saddle less that of the path's end. It isn't that of the equation as written, since other bonds have changed too (in the path's end, Si3–H298 formed).", "eV": {"r²SCAN+rVV10": 1.35, "HSE06-D3(BJ)": 1.42, "rev-vdW-DF2": 1.31, "RPBE": 1.19, "ωB97M-V on a cluster": 1.67}, "agreement": "The slab's 3 methods with dispersion span 0.11 eV, or 8% of r²SCAN+rVV10's value.", "zero_point_term_to_add_eV": {"r²SCAN+rVV10": -0.03}}, {"quantity": "largest rise", "definition": "Each method's own largest rise from one state to a later one, between the reactants and the products, among the states that it calculated. In r²SCAN+rVV10 it's from the path's start to the saddle.", "eV": {"r²SCAN+rVV10": 0.51, "HSE06-D3(BJ)": 0.56, "rev-vdW-DF2": 0.47, "RPBE": 0.59, "ωB97M-V on a cluster": 0.76}, "agreement": "The slab's 3 methods with dispersion span 0.09 eV, or 18% of r²SCAN+rVV10's value.", "zero_point_term_to_add_eV": {"r²SCAN+rVV10": -0.06}}, {"quantity": "adsorption energy", "definition": "The energy of the path's start less that of the reactants apart. It's negative where the gas binds, before it reacts. Only places near the reacting sites were searched.", "eV": {"r²SCAN+rVV10": -0.38, "HSE06-D3(BJ)": -0.54, "rev-vdW-DF2": -0.39, "RPBE": 0.09, "ωB97M-V on a cluster": -0.49}, "agreement": "The slab's 3 methods with dispersion agree on the sign, and span 0.16 eV, or 42% of r²SCAN+rVV10's value. RPBE, without dispersion, has the opposite sign to r²SCAN+rVV10.", "zero_point_term_to_add_eV": {"r²SCAN+rVV10": 0.01}}, {"quantity": "reaction energy, with further reactions", "definition": "The energy of the path's end less that of the reactants apart. It's negative where the step releases energy. The product is the minimum in which this path ends, and may not be the lowest. It isn't that of the equation as written, since other bonds have changed too (in the path's end, Si3–H298 formed).", "eV": {"r²SCAN+rVV10": -1.21, "HSE06-D3(BJ)": -1.39, "rev-vdW-DF2": -1.23, "RPBE": -0.61, "ωB97M-V on a cluster": -1.4}, "agreement": "The slab's 3 methods with dispersion agree on the sign, and span 0.18 eV, or 15% of r²SCAN+rVV10's value. RPBE, without dispersion, has the same sign as r²SCAN+rVV10.", "zero_point_term_to_add_eV": {"r²SCAN+rVV10": -0.02}}, {"quantity": "reaction energy to the lowest product found", "definition": "The same equation's energy, to the lowest product of a separate search over sites and conformers, which a learned potential proposed and DFT relaxed. No path to that product was calculated. This case's series take this value. Its route or site, before it relaxed: GeH₃ goes to a surface Si atom and GeH₃ to the other. In it Si3 is bonded to Ge296, Si4, Si27 and Si31; Si4 is bonded to Ge295, Si3, Si28 and Si32; Ge295 is bonded to H302, H300, H301 and Si4; Ge296 is bonded to H299, H297, H298 and Si3.", "eV": {"r²SCAN+rVV10": -2.52, "HSE06-D3(BJ)": -2.72, "rev-vdW-DF2": -2.35, "RPBE": -1.86}, "agreement": "The slab's 3 methods with dispersion agree on the sign, and span 0.37 eV, or 15% of r²SCAN+rVV10's value. RPBE, without dispersion, has the same sign as r²SCAN+rVV10."}], "rate_constants": {"about": "log₁₀ of rates in s⁻¹ over one saddle at one site, by harmonic transition-state theory. Each takes its method's energies, and r²SCAN+rVV10's quantum vibrations of the atoms that the zero-point terms cover, with those under 50 cm⁻¹ raised to that. The spread is that of the methods with dispersion. It isn't the whole error, since tunnelling, other paths, anharmonic motion and the other atoms' entropy are left out. None is given where a barrier is too low for the theory, or from a molecule that the method binds by under 3kT. They haven't been checked against measurements, and aren't rates of growth or etching.", "tables": [{"of": "From the gas over the saddle. It's for a free site and an ideal gas at 1 Torr, and holds while adsorbed molecules mostly desorb again. None is given where they would mostly fill the site.", "rates": [{"celsius": 400, "log10_per_second": {"r²SCAN+rVV10": 0.2, "HSE06-D3(BJ)": 1.0, "rev-vdW-DF2": 0.7, "RPBE": -3.2, "ωB97M-V on a cluster": -0.8}, "spread_in_decades": 1.8}, {"celsius": 600, "log10_per_second": {"r²SCAN+rVV10": 0.5, "HSE06-D3(BJ)": 1.2, "rev-vdW-DF2": 0.9, "RPBE": -2.0, "ωB97M-V on a cluster": -0.2}, "spread_in_decades": 1.4}, {"celsius": 800, "log10_per_second": {"r²SCAN+rVV10": 0.8, "HSE06-D3(BJ)": 1.3, "rev-vdW-DF2": 1.1, "RPBE": -1.3, "ωB97M-V on a cluster": 0.2}, "spread_in_decades": 1.1}, {"celsius": 1000, "log10_per_second": {"r²SCAN+rVV10": 1.0, "HSE06-D3(BJ)": 1.4, "rev-vdW-DF2": 1.2, "RPBE": -0.8, "ωB97M-V on a cluster": 0.5}, "spread_in_decades": 0.9}]}, {"of": "From the path's start over the saddle. The molecule can desorb instead, so this doesn't rank gases by how readily they react.", "rates": [{"celsius": 400, "log10_per_second": {"r²SCAN+rVV10": 9.0, "HSE06-D3(BJ)": 8.6, "rev-vdW-DF2": 9.3, "RPBE": null, "ωB97M-V on a cluster": 7.1}, "spread_in_decades": 2.2}, {"celsius": 600, "log10_per_second": {"r²SCAN+rVV10": 9.7, "HSE06-D3(BJ)": 9.5, "rev-vdW-DF2": 10.0, "RPBE": null, "ωB97M-V on a cluster": 8.3}, "spread_in_decades": 1.7}, {"celsius": 800, "log10_per_second": {"r²SCAN+rVV10": 10.3, "HSE06-D3(BJ)": 10.0, "rev-vdW-DF2": 10.5, "RPBE": null, "ωB97M-V on a cluster": 9.1}, "spread_in_decades": 1.4}, {"celsius": 1000, "log10_per_second": {"r²SCAN+rVV10": 10.6, "HSE06-D3(BJ)": 10.4, "rev-vdW-DF2": 10.8, "RPBE": null, "ωB97M-V on a cluster": 9.6}, "spread_in_decades": 1.2}]}]}, "notes": ["HSE06-D3(BJ)'s values, and those on a cluster that build on them, are less sure, since the program warned of the path's start and the saddle (dispersion reference change)."], "states": {"about": "All of these are r²SCAN+rVV10's, unless a key names another method. An atom's number is its place in the cell, and a bonded neighbour is any atom within about 1.3 times the sum of the covalent radii, which at a saddle can be a mere contact. Energies count from the surface before the step, with any arriving gas far away. An imaginary wavenumber is from DFT's curvature along a direction that the optimiser's model gave, so its size is a lower limit. Stiff vibrations are the harmonic ones above 1300 cm⁻¹, of the atoms around the reacting bonds alone. Bader's charges are left out where their basins were doubtful, and on a slab with covalent bonds between like atoms, where their signs can mislead. Löwdin's are on another scale, and are too positive by the electrons that their orbitals miss, as their mean shows. Atoms' moments are Hirshfeld's. A slab's gap and edges are those of the whole thin slab at its k-points, surface states and underside included, so they aren't the material's own. Those points omit Γ, so they can overstate even the slab's gap, and serve only to compare states. Where a molecule has no bound empty level, its LUMO is a state of its box. The dipole is the whole cell's, and is positive where its positive end is on top.", "in_order": [{"state": "the surface before the step", "is": "a minimum", "bonded_neighbours_Å": {"Si3": "Si4 2.25, Si27 2.40, Si31 2.41", "Si4": "Si3 2.25, Si32 2.42, Si28 2.43"}, "loewdin_charges_e": {"Si3": 0.1, "Si4": -0.06, "mean of all atoms": 0.04}, "moments_muB": {"cell": 0.0, "Si4": -0.17, "Si3": 0.15}, "gap_eV": {"r²SCAN+rVV10": 0.88, "HSE06-D3(BJ)": 1.2}, "band_edges_from_the_vacuum_eV": {"r²SCAN+rVV10": {"highest_filled": -4.82, "lowest_empty": -3.94}, "HSE06-D3(BJ)": {"highest_filled": -4.94, "lowest_empty": -3.75}}, "dipole_e_Å": 0.43}, {"state": "the arriving gas", "is": "a molecule of Ge₂H₆", "lengths_Å": {"Ge295–Ge296": 2.4}, "stiff_vibrations_per_cm": [2136, 2141, 2145, 2146, 2155, 2156], "bonded_neighbours_Å": {"Ge295": "H302 1.52, H301 1.52, H300 1.52, Ge296 2.40", "Ge296": "H298 1.52, H299 1.52, H297 1.52, Ge295 2.40"}, "loewdin_charges_e": {"Ge295": 0.28, "Ge296": 0.28, "mean of all atoms": 0.04}, "homo_lumo_gap_eV": {"r²SCAN+rVV10": 6.99, "HSE06-D3(BJ)": 7.16}}, {"state": "the path's start", "is": "a minimum", "energy_eV": -0.38, "lengths_Å": {"Ge295–Si4": 3.76, "Ge296–Si3": 3.11, "Ge295–Ge296": 2.41}, "stiff_vibrations_per_cm": [1691, 2090, 2127, 2152, 2169, 2185], "bonded_neighbours_Å": {"Si3": "H298 1.79, Si4 2.36, Si27 2.42, Si31 2.45", "Si4": "Si3 2.36, Si32 2.47, Si28 2.47", "Ge295": "H301 1.52, H300 1.52, H302 1.53, Ge296 2.41", "Ge296": "H297 1.52, H299 1.53, H298 1.61, Ge295 2.41"}, "loewdin_charges_e": {"Si3": 0.23, "Si4": -0.22, "Ge295": 0.3, "Ge296": 0.38, "mean of all atoms": 0.04}, "gap_eV": {"r²SCAN+rVV10": 0.97, "HSE06-D3(BJ)": 1.34}, "dipole_e_Å": 0.88, "other_bonds_since_the_reactants": "Si3–H298 formed"}, {"state": "the saddle", "is": "a saddle", "energy_eV": 0.14, "lengths_Å": {"Ge295–Si4": 2.76, "Ge296–Si3": 3.06, "Ge295–Ge296": 2.56}, "angles_deg": {"Ge296–Ge295–Si4": 79, "Ge295–Ge296–Si3": 92}, "imaginary_wavenumber_per_cm": 192, "stiff_vibrations_per_cm": [1409, 1889, 1925, 1998, 2045, 2124], "bonded_neighbours_Å": {"Si3": "H298 1.71, Si4 2.35, Si27 2.42, Si31 2.43", "Si4": "Si3 2.35, Si28 2.44, Si32 2.44, Ge295 2.76", "Ge295": "H300 1.53, H301 1.55, H302 1.57, Ge296 2.56, Si4 2.76", "Ge296": "H297 1.55, H299 1.57, H298 1.69, Ge295 2.56"}, "loewdin_charges_e": {"Si3": 0.18, "Si4": -0.06, "Ge295": 0.26, "Ge296": 0.31, "mean of all atoms": 0.04}, "gap_eV": {"r²SCAN+rVV10": 0.79, "HSE06-D3(BJ)": 1.14}, "dipole_e_Å": 0.47, "other_bonds_since_the_reactants": "Si3–H298 formed"}, {"state": "the path's end", "is": "a minimum", "energy_eV": -1.21, "lengths_Å": {"Ge295–Si4": 2.38, "Ge296–Si3": 2.9, "Ge295–Ge296": 4.17}, "stiff_vibrations_per_cm": [1486, 1869, 1881, 2118, 2131, 2143], "bonded_neighbours_Å": {"Si3": "H298 1.63, Si4 2.42, Si27 2.44, Si31 2.44, Ge296 2.90", "Si4": "Ge295 2.38, Si3 2.42, Si28 2.44, Si32 2.46", "Ge295": "H302 1.52, H300 1.53, H301 1.53, Si4 2.38", "Ge296": "H299 1.58, H297 1.59, H298 1.73, Si3 2.90"}, "loewdin_charges_e": {"Si3": 0.25, "Si4": 0.05, "Ge295": 0.25, "Ge296": 0.08, "mean of all atoms": 0.04}, "gap_eV": {"r²SCAN+rVV10": 1.42, "HSE06-D3(BJ)": 1.85}, "dipole_e_Å": 0.32, "other_bonds_since_the_reactants": "Si3–H298 formed"}]}, "structures": {"about": "Positions in Å of the reacting groups and the atoms that hold them, with the vacuum along +z. The slab is periodic in its plane, so two bonded atoms may be printed a cell apart. The minima and saddles are r²SCAN+rVV10's.", "the path's start": "Si3 8.63 15.08 14.60; Si4 10.94 15.07 15.11; Si27 7.74 13.08 13.55; Si28 11.47 13.18 13.60; Si31 7.80 17.24 13.78; Si32 11.41 17.12 13.83; Ge295 9.51 12.83 17.78; Ge296 8.27 14.90 17.68; H297 9.03 16.18 17.97; H298 7.76 15.08 16.16; H299 6.92 14.88 18.41; H300 9.51 12.21 16.39; H301 10.92 13.09 18.26; H302 8.77 11.91 18.74", "the saddle": "Si3 8.52 15.08 14.67; Si4 10.85 15.06 14.92; Si27 7.74 13.08 13.56; Si28 11.48 13.14 13.57; Si31 7.79 17.24 13.80; Si32 11.42 17.17 13.82; Ge295 11.28 14.61 17.61; Ge296 8.94 15.65 17.64; H297 9.10 17.07 17.04; H298 8.13 14.95 16.33; H299 7.82 15.82 18.72; H300 11.16 13.10 17.48; H301 12.72 15.08 17.30; H302 11.29 14.88 19.15", "the path's end": "Si3 8.42 15.08 14.84; Si4 10.84 15.06 14.91; Si27 7.74 13.12 13.55; Si28 11.47 13.13 13.56; Si31 7.80 17.20 13.79; Si32 11.41 17.18 13.80; Ge295 11.63 15.01 17.15; Ge296 7.56 15.88 17.49; H297 8.75 16.75 16.89; H298 7.92 14.65 16.33; H299 6.48 16.54 16.53; H300 10.92 13.91 17.94; H301 13.12 14.71 17.13; H302 11.41 16.35 17.86"}, "notes_on_the_results": {"doubts": ["At the path's end one of a fragment's own H atoms bridges to its site. The equation's product has no such bridge, and the way on to it wasn't calculated.", "By the path's end, Si3–H298 formed too. The equation doesn't show that, and the energies include it."]}, "run_times": ["relaxations with the learned potential PET-MAD and D3(BJ) (294 atoms): 118 s on 8 vCPUs (AMD EPYC).", "search for the step's paths with the learned potential PET-MAD and D3(BJ) (302 atoms): 4,432 s on 16 vCPUs (Intel Xeon).", "r²SCAN+rVV10 relaxation in our DFT code, with the learned potential PET-MAD choosing the steps, 2 runs (294 atoms): 269 to 289 s each on 16 vCPUs (AMD EPYC).", "a run of our DFT code that needed more memory, 5 runs (294 to 302 atoms): 143 to 419 s each on 16 vCPUs (AMD EPYC, Intel Xeon).", "r²SCAN+rVV10 single point in our DFT code, with a search for lower electronic states, 10 runs (294 to 302 atoms): 254 to 1,136 s each on 32 vCPUs (AMD EPYC).", "r²SCAN+rVV10 relaxation of a molecule in our DFT code, with the learned potential PET-MAD choosing the steps (8 atoms): 21 s on 8 vCPUs (AMD EPYC).", "r²SCAN+rVV10 single point of a molecule in our DFT code, with a search for lower electronic states (8 atoms): 20 s on 8 vCPUs (AMD EPYC).", "r²SCAN+rVV10 search for saddles and their ends in our DFT code, with the learned potential PET-MAD choosing the steps (302 atoms): 3,321 s on 32 vCPUs (AMD EPYC).", "r²SCAN+rVV10 relaxation in our DFT code, with the learned potential PET-MAD choosing the steps, 5 runs (302 atoms): 283 to 1,626 s each on 32 vCPUs (AMD EPYC).", "rev-vdW-DF2 single point of a molecule in our DFT code, with a search for lower electronic states (8 atoms): 14 s on 8 vCPUs (AMD EPYC).", "RPBE single point of a molecule in our DFT code, with a search for lower electronic states (8 atoms): 6 s on 8 vCPUs (AMD EPYC).", "HSE06-D3(BJ) single point of a molecule in our DFT code, with a search for lower electronic states (8 atoms): 18 s on 8 vCPUs (AMD EPYC).", "rev-vdW-DF2 single point in our DFT code, with a search for lower electronic states, 2 runs (294 to 302 atoms): 155 to 300 s each on 32 vCPUs (AMD EPYC).", "RPBE single point in our DFT code, with a search for lower electronic states (294 atoms): 329 s on 32 vCPUs (AMD EPYC).", "HSE06-D3(BJ) single point in our DFT code, with a search for lower electronic states, 2 runs (294 to 302 atoms): 48 to 73 s each on one H200.", "rev-vdW-DF2 single points on 3 structures in our DFT code, with a search for lower electronic states (302 atoms): 547 s on 32 vCPUs (AMD EPYC).", "RPBE single points on 3 structures in our DFT code, with a search for lower electronic states (302 atoms): 415 s on 32 vCPUs (AMD EPYC).", "HSE06-D3(BJ) single points on 3 structures in our DFT code, with a search for lower electronic states (302 atoms): 150 s on one H200.", "r²SCAN+rVV10 force constants by finite differences in our DFT code, 4 runs (294 to 302 atoms): 1,697 to 3,968 s each on 16 vCPUs (AMD EPYC).", "r²SCAN+rVV10 force constants by finite differences in our DFT code (8 atoms): 106 s on 8 vCPUs (AMD EPYC).", "search for the lowest product with the learned potential PET-MAD and D3(BJ) (302 atoms): 514 s on 16 vCPUs (Intel Xeon).", "RPBE single point in our DFT code, with a search for lower electronic states (302 atoms): 337 s on 16 vCPUs (AMD EPYC).", "ωB97M-V single point in our DFT code, with a search for lower electronic states (302 atoms): 251 s on one H200.", "single points of a molecule or a capped cluster in HSE06-D3(BJ), ωB97M-V, r²SCAN+rVV10, in a triple-zeta basis, in our DFT code, 5 runs (8 to 29 atoms): 7 to 63 s each on 8 vCPUs (AMD EPYC, Intel Xeon)."]}